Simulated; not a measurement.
{"formula": "Sc2Ni3PtSi4", "space_group": "P-4m2", "property": "orbital make-up of the electronic states", "method": {"name": "r²SCAN, with Löwdin's projections of the states", "program": "our DFT code", "known_error": "In our tests on 61 crystals, our DFT code and VASP agreed within 0.05 eV on a centre and 1 point on a share nine times in ten, but another choice of orbitals often changes a share by 10 to 60% of itself, and typically moves a centre by 0.1 eV, or by 0.3 for an early metal's d and 0.7 for a metal's p."}, "notes": ["Our DFT code projects the states on free atoms' orbitals, made orthogonal by Löwdin's method, and our own script averages over energy, so counts and shares are approximate.", "A shell's centre is the mean energy of the middle 80% of its filled states, over all its element's atoms, and its marks are the means around their 10% and 90% points. Its count includes its share of the bonds, so a formally empty shell has one too.", "Energies are from the Fermi level, and states are counted down to −12 eV, or −17 for Sc 3d and Si 3p. A shell may have gaps between its marks, so its centre is a mean and needn't be a level. Weight in a distant band can pull a mark far out, and the centre too.", "Densities of states are of both spins, and are converged to about 5%, except beside narrow peaks and in dips. Those at the Fermi level are averaged over about 0.1 eV, so beside a steep edge they take in its tail.", "The rest of the states lies in shells that aren't named, such as most elements' outer s, or in no orbital, as between the atoms. Most metals' empty p shells aren't projected on, so their neighbours' counts and shares take in part of that weight.", "The d shell of Sc is wide enough to take in part of the neighbours' states, so its weight in the filled states and at the Fermi level can be too high.", "These states are calculated without spin–orbit coupling, which would split Pt 5d.", "The remaining notes are on the crystal's structure and ground state.", "r²SCAN can give a metal moments that are too large, or that the real one lacks, and can choose the wrong order."], "caution": "The crystal's structure or ground state is in some doubt; see the notes after the results.", "structure": {"cell": {"a": 3.836, "c": 9.631}, "sites": [["Sc", "2g", 0, 0.5, 0.2601], ["Ni", "1a", 0, 0, 0], ["Ni", "2g", 0, 0.5, 0.6254], ["Pt", "1b", 0.5, 0.5, 0], ["Si", "1c", 0.5, 0.5, 0.5], ["Si", "1d", 0, 0, 0.5], ["Si", "2g", 0, 0.5, 0.8534]], "relaxed_in": "r²SCAN", "starting_structure": "a calculated one from the Alexandria database"}, "values": {"filled_shells": {"Sc 3d": {"electrons_per_atom": 1.9, "centre_eV": -2.36, "lower_mark_eV": -6.9, "upper_mark_eV": -0.3}, "Ni 3d": {"electrons_per_atom": 8.9, "centre_eV": -2.8, "lower_mark_eV": -4.5, "upper_mark_eV": -1.5}, "Pt 5d": {"electrons_per_atom": 8.9, "centre_eV": -4.9, "lower_mark_eV": -6.9, "upper_mark_eV": -2.3}, "Si 3p": {"electrons_per_atom": 3.1, "centre_eV": -4.22, "lower_mark_eV": -7.7, "upper_mark_eV": -1.0}}, "states_at_the_fermi_level_per_eV_per_atom": 0.37, "mean_states_per_eV_per_atom_in_ranges_from_the_fermi_level": {"−1.5 to 0 eV": 0.5, "−0.3 to 0 eV": 0.36, "0 to 0.3 eV": 0.43, "0 to 1.5 eV": 0.4}, "shares_at_the_fermi_level_percent": {"Sc 3d": 32, "Si 3p": 26, "Ni 3d": 24, "Pt 5d": 7, "the rest": 11}, "states_at_the_fermi_level_per_eV_per_atom_of_its_element": {"Sc 3d": 0.6, "Ni 3d": 0.3, "Pt 5d": 0.26, "Si 3p": 0.24}}, "ground_state": {"method": "r²SCAN", "program": "our DFT code", "energy_above_hull_meV_per_atom": 5, "magnetic_order": "antiferromagnetic", "kind_of_order_is_decided_in_this_method": false}, "notes_on_the_results": {"notes": ["Within 1.5 eV of the Fermi level the density of states, per eV and atom and averaged over about 0.1 eV, is highest (0.71) at −1.30 eV. Within 1.5 eV of the Fermi level it is lowest (0.19) at the upper end of that range.", "The remaining notes are on the crystal's structure and ground state.", "The magnetic order is undecided, since the lowest states are too close to rank with confidence."]}, "run_times": {"this_property": ["Our DFT code, r²SCAN single point with density of states (20 atoms, 7×7×7 k-mesh, 13×13×13 k-mesh for the density of states, spin-polarised): 2.5 min on 16 vCPUs (AMD EPYC)."]}}